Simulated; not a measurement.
{"formula": "NaTeF5", "space_group": "Pnma", "property": "Bader charges", "method": {"name": "r²SCAN, with Bader's analysis of the density", "program": "our DFT code", "known_error": "In our tests on over 100 crystals, our DFT code's and VASP's mean charges of an element differed by 0.01 e in the median, and by about 0.3 e at most, in perchlorates, where our DFT code's match a calculation with all the electrons."}, "notes": ["A Bader charge is not an oxidation state: in a salt it's usually smaller, and in an alloy it also counts how the atoms share the space.", "Our own script averages the atoms' charges, and gives any maximum of the density on a bond between two like atoms of a non-metal or metalloid to those atoms.", "The values leave out spin–orbit coupling.", "The remaining notes are on the crystal's structure and ground state.", "The gap of a halide in r²SCAN is typically 25 to 35% too narrow, by our tests.", "With spin–orbit coupling a gap in r²SCAN is usually too narrow, so it needn't be nearer the real one than the gap without."], "values": {"mean_charges_e": {"Na": 0.92, "Te": 2.77, "F": -0.74}, "mean_basin_volumes_Å3": {"Na": 8.3, "Te": 17.7, "F": 15.9}}, "structure": {"cell": {"a": 10.177, "b": 5.88, "c": 7.123}, "sites": [["Na", "4c", 0.0022, 0.25, 0.1802], ["Te", "4c", 0.2355, 0.25, 0.6502], ["F", "4c", 0.1928, 0.25, 0.39], ["F", "8d", 0.0991, 0.0167, 0.645], ["F", "8d", 0.1351, 0.5236, 0.0486]], "relaxed_in": "r²SCAN", "starting_structure": "a measured one from the Crystallography Open Database"}, "ground_state": {"method": "r²SCAN", "program": "our DFT code", "energy_above_hull_meV_per_atom": 0, "magnetic_order": "none"}, "run_times": {"this_property": ["Our DFT code, r²SCAN single point with Bader charges (28 atoms, 90 k-points): 16 s on 16 vCPUs (AMD EPYC)."]}}